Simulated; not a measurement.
{"formula": "Sb2Te3", "space_group": "R-3m", "property": "a calculation that gave no result", "of": "the bulk modulus, at the volume where the RPA's energy is least", "method": {"name": "the RPA on the bulk modulus, starting from the crystal as relaxed in r²SCAN+rVV10", "program": "our DFT code", "in_general": "Exact exchange plus correlation in the random-phase approximation (RPA), on r²SCAN's orbitals, at five volumes, without vibrations. The ground state's own method gives the curve's shape. Against measurements listed by Goldzak et al. (2022) and Levämäki et al. (2014), it missed on average by 2% for seven simple insulators, 4% for ten nonmagnetic transition metals and 7% for five soft metals. r²SCAN missed by 3, 8 and 6%. VASP gives the exchange and correlation energies, or our DFT code for a soft metal, and in a check the other repeats them. Our own scripts choose the cells, combine and extrapolate the runs, and fit the curve."}, "notes": ["Its times may leave out other runs that it had begun."], "structure": {"cell": {"a": 4.284, "c": 31}, "sites": [["Sb", "6c", 0, 0, 0.3971], ["Te", "3a", 0, 0, 0], ["Te", "6c", 0, 0, 0.2148]], "relaxed_in": "r²SCAN+rVV10", "starting_structure": "a measured one from the Crystallography Open Database"}, "notes_on_the_results": {"notes": ["This crystal is soft and has little or no gap, for which VASP's energies are too unsure here, so it would be run in our DFT code. Its atoms lie too far apart for that program's RPA to take it without a gap."]}, "run_times": {"this_calculation": ["Our DFT code, r²SCAN+rVV10 relaxation in a fixed cell, 6 runs (5 atoms, 338 k-points): from 6 s (1 step) to 33 s (4 steps) on 16 vCPUs, summing to 2.0 min.", "Our DFT code, r²SCAN+rVV10 relaxation in a fixed cell (5 atoms, 338 k-points, 6 steps): 39 s on 4 vCPUs (AMD EPYC).", "Together these used 35 vCPU-minutes."]}}